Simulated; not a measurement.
{"formula": "Na3N", "space_group": "P6/mmm", "property": "band gap", "method": {"name": "HSE06, without phonons or spin–orbit coupling", "program": "dft", "known_error": "In our tests HSE06 closed several narrow gaps, of up to 0.3 eV, and an optical one of 0.75 eV. A zero can also be false where the real crystal has a lower symmetry."}, "notes": ["The calculation keeps the crystal's symmetry, so it could miss a gap that needs orbitals or charges to order, or atoms to pair.", "The remaining notes are on the crystal's structure and ground state.", "A real form can lie above another if it is made at high pressure or temperature. DFT can also misrank two forms, as r²SCAN puts rutile above anatase, and hcp Co above bcc."], "caution": "The crystal's structure or ground state is in some doubt; see the notes after the results.", "structure": {"cell": {"a": 4.407, "c": 4.726}, "sites": [["Na", "1a", 0, 0, 0], ["Na", "2d", "1/3", "2/3", 0.5], ["N", "1b", 0, 0, 0.5]], "relaxed_in": "r²SCAN", "starting_structure": "a calculated one from the Materials Project"}, "values": {"band_gap_eV": 0.0}, "ground_state": {"method": "r²SCAN", "program": "dft", "energy_above_hull_meV_per_atom": 262, "band_gap_eV": 0.0, "magnetic_order": "none"}, "notes_on_the_results": {"notes": ["The valence and conduction bands overlap, by at least 0.13 eV.", "The remaining notes are on the crystal's structure and ground state.", "Another structure of this formula, a measured one (COD 4308277) in space group Pm-3m, lies 14 meV per atom below the crystal.", "The ground state's bands, in r²SCAN, touch or overlap only slightly, and that functional can close a real gap."]}, "run_times": {"this_property": ["HSE06 single point (4 atoms, 6×6×6 k-mesh): 11 s on 16 vCPUs (Intel Xeon)."]}}